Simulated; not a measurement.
{"formula": "Sc6Sn2CN", "space_group": "P4/mmm", "property": "orbital make-up of the electronic states", "method": {"name": "r²SCAN, with Löwdin's projections of the states", "program": "our DFT code", "known_error": "In our tests on 61 crystals, our DFT code and VASP agreed within 0.05 eV on a centre and 1 point on a share nine times in ten, but another choice of orbitals often changes a share by 10 to 60% of itself, and typically moves a centre by 0.1 eV, or by 0.3 for an early metal's d and 0.7 for a metal's p."}, "notes": ["Our DFT code projects the states on free atoms' orbitals, made orthogonal by Löwdin's method, and our own script averages over energy, so counts and shares are approximate.", "A shell's centre is the mean energy of the middle 80% of its filled states, over all its element's atoms, and its marks are the means around their 10% and 90% points. Its count includes its share of the bonds, so a formally empty shell has one too.", "What a shell has below the lowest energy that is counted, as in the 2s bands of N, O and F, is left out, so its count can be short.", "Energies are from the Fermi level, and states are counted down to −12 eV, or −17 for Sn 5s. A shell may have gaps between its marks, so its centre is a mean and needn't be a level. Weight in a distant band can pull a mark far out, and the centre too.", "Densities of states are of both spins, and are converged to about 5%, except beside narrow peaks and in dips. Those at the Fermi level are averaged over about 0.1 eV, so beside a steep edge they take in its tail.", "The rest of the states lies in shells that aren't named, such as most elements' outer s, or in no orbital, as between the atoms. Most metals' empty p shells aren't projected on, so their neighbours' counts and shares take in part of that weight.", "The d shell of Sc is wide enough to take in part of the neighbours' states, so its weight in the filled states and at the Fermi level can be too high.", "These states are calculated without spin–orbit coupling, which would split Sn 5p."], "structure": {"cell": {"a": 4.483, "c": 8.963}, "sites": [["Sc", "2e", 0, 0.5, 0.5], ["Sc", "2f", 0, 0.5, 0], ["Sc", "2g", 0, 0, 0.2519], ["Sn", "2h", 0.5, 0.5, 0.2508], ["C", "1a", 0, 0, 0], ["N", "1b", 0, 0, 0.5]], "relaxed_in": "r²SCAN", "starting_structure": "a calculated one from the Alexandria database"}, "values": {"filled_shells": {"Sc 3d": {"electrons_per_atom": 1.8, "centre_eV": -2.52, "lower_mark_eV": -6.2, "upper_mark_eV": -0.2}, "Sn 5s": {"electrons_per_atom": 1.4, "centre_eV": -8.38, "lower_mark_eV": -8.8, "upper_mark_eV": -7.0}, "Sn 5p": {"electrons_per_atom": 3.4, "centre_eV": -2.96, "lower_mark_eV": -4.6, "upper_mark_eV": -2.1}, "C 2p": {"electrons_per_atom": 3.5, "centre_eV": -3.01, "lower_mark_eV": -4.5, "upper_mark_eV": -2.1}, "N 2p": {"electrons_per_atom": 4.3, "centre_eV": -4.68, "lower_mark_eV": -5.5, "upper_mark_eV": -3.4}}, "states_at_the_fermi_level_per_eV_per_atom": 0.54, "mean_states_per_eV_per_atom_in_ranges_from_the_fermi_level": {"−1.5 to 0 eV": 0.22, "−0.3 to 0 eV": 0.53, "0 to 0.3 eV": 0.55, "0 to 1.5 eV": 1.0}, "shares_at_the_fermi_level_percent": {"Sc 3d": 92, "C 2p": 1, "N 2p": 1, "Sn 5p": 1, "the rest": 6}, "states_at_the_fermi_level_per_eV_per_atom_of_its_element": {"Sc 3d": 0.83, "Sn 5s": 0.001, "Sn 5p": 0.017, "C 2p": 0.035, "N 2p": 0.035}}, "ground_state": {"method": "r²SCAN", "program": "our DFT code", "energy_above_hull_meV_per_atom": 0, "magnetic_order": "none"}, "notes_on_the_results": {"notes": ["Within 1.5 eV of the Fermi level the density of states, per eV and atom and averaged over about 0.1 eV, is highest (2.09) at +1.00 eV. It stays above half of that from +0.78 to +1.28 eV. Within 1.5 eV of the Fermi level it is lowest (0.021) at −1.15 eV."]}, "run_times": {"this_property": ["Our DFT code, r²SCAN single point with density of states (10 atoms, 256 k-points, 1,800-point k-mesh for the density of states): 18 s on 16 vCPUs (AMD EPYC)."]}}